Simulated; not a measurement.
{"material": "amorphous SiO₂/largely crystalline HfO₂ with an oxide layer of 50% B and 50% Ca", "family": "dipole layers between amorphous silica and largely crystalline hafnia", "design": {"dopant": "Ca", "codopant": "B", "share": 50}, "added_cations_1e14_per_cm2": {"B": 3.63, "Ca": 3.63}, "method": "Learned potentials made this structure. NEP89 quenched the two films, and PET-MAD relaxed them, and then, with every mass set to 25 u, melted the middle of the stack at 5000 K, held it at 3200 K for 4.5 ps, cooled it to 1400 K in 9 ps and then to 100 K, and relaxed it. r²SCAN at 500 eV (PAW, Γ point, dipole correction) then relaxed it for up to 12 steps, towards 0.12 eV/Å. Atoms tagged 0 stayed where the potentials put them, and those tagged 2 moved as one body. The undoped stacks' and crystalline oxides' values were calculated beforehand in the DFT code, with the same PAW files. A threshold shift is the vacuum step of a blank, which is the same stack with a layer of HfO₂, less this stack's.", "check_against_measurements": "This method missed its check: for six elements, differences between mean shifts were 0.32 V off, where 0.25 was allowed and predicting no change gives 0.44. That supports a large change's direction, and not its size. The other quantities are unchecked. No measured shift was compared for B. No measured shift was compared for Ca.", "limits": "There is no silicon channel, gate metal or fixed charge, and the layer was put at the interface by hand. The potentials have no explicit long-range electrostatics. PET-MAD's energies favour large dipoles more than r²SCAN's do, so it probably exaggerates differences between layers. The slab's free faces can set its gap. The melt's height is fixed by an assumed volume for each oxide, which the added thickness mostly repeats.", "note": "This is one small glass. Its step scatters from glass to glass by 0.6 to 1.2 V, depending on the layer, so only the mean of many is a prediction. A state's shares are as the DFT code divides it among the atoms, and another division would give other shares.", "zero_of_the_shifts": "The blank only adds HfO₂ to HfO₂, which should shift nothing, yet its vacuum step lies 0.26 ± 0.05 V from that of the stack with no layer, for an unknown cause. So the zero of these shifts is unsure by about that much, and those from the blank were mostly more negative than the measured ones.", "threshold_shift_of_all_cells_V": {"mean": -0.657, "standard_error": 0.076, "cells": 128, "mean_from_the_stack_with_no_layer": -0.392}, "r2SCAN": {"vacuum_step_hafnia_less_silica_eV": -0.358, "slab_gap_eV": 4.31, "highest_filled_state_shares": {"O": 0.95, "Si": 0.0, "Hf": 0.04, "B": 0.01, "Ca": 0.0}, "lowest_empty_state_shares": {"O": 0.4, "Si": 0.0, "Hf": 0.6, "B": 0.0, "Ca": 0.0}, "threshold_shift_V": -0.696, "largest_force_left_eV_per_angstrom": 0.092, "dopants": {"B": {"effective_coordination_number": 2.94, "oxygen_bond_angstrom": 1.374, "share_of_its_oxygens_on_Si": 0.17, "share_of_its_oxygens_on_Hf": 0.67}, "Ca": {"effective_coordination_number": 4.77, "oxygen_bond_angstrom": 2.346, "share_of_its_oxygens_on_Si": 0.26, "share_of_its_oxygens_on_Hf": 0.68}}, "Si_O_Si_bridges": 46, "oxygens_on_one_Si": 4, "O_O_bonds": 0}, "structure_from_the_learned_potentials": {"cell_angstrom": [10.5, 10.5, 29.0], "elements": "O Si O O O Si Si Si Si O O Si O O Si O O Si O O O Si O O O O O Si Si Si O O O O O Si O Si O Si O O O Si Si O O O Si Si O O Si O Si O O O O O O Si O O Si O O O O O O Si Hf O O Hf O Hf O Hf O O Hf O Hf O O O O O Hf Hf Hf O O Hf O O O Hf O Hf O Hf O O O O Hf Hf Hf Hf O Hf O O O Hf O O O O O Hf O Hf O O O O Hf O O O O Hf O O O O O Hf O O O B B O O Ca O O Ca B O O B O O O Ca Ca", "tags": "000101101000011110101101111000110100010111000001100111101000011001010111222211211122221111112221221122221111221112222112212122111112211121222211111111111111111111", "positions_angstrom": [[9.705, 2.914, 5.454], [5.353, 4.503, 6.864], [2.316, 9.972, 5.978], [6.101, 3.785, 10.762], [0.91, 6.389, 7.794], [9.241, 6.268, 12.114], [6.615, 9.764, 10.991], [0.956, 6.766, 6.195], [1.672, 7.092, 11.803], [6.154, 0.969, 8.06], [7.594, 1.298, 5.892], [10.492, 2.656, 8.604], [0.578, 3.699, 7.508], [7.58, 8.832, 10.084], [4.894, 2.742, 11.028], [1.534, 7.259, 10.191], [2.198, 10.211, 10.509], [9.18, 1.547, 6.23], [5.26, 9.957, 10.156], [6.654, 5.392, 6.485], [1.076, 3.687, 11.846], [2.282, 9.996, 12.167], [1.204, 1.643, 8.982], [0.863, 0.078, 12.709], [8.234, 7.136, 13.036], [7.202, 0.737, 11.365], [9.149, 4.592, 12.259], [7.882, 5.614, 7.49], [3.874, 9.891, 6.515], [2.011, 6.292, 8.98], [0.242, 6.728, 12.457], [6.379, 6.348, 10.096], [5.508, 2.968, 6.347], [2.644, 5.82, 12.078], [10.183, 0.298, 5.881], [0.75, 9.684, 6.444], [4.953, 0.424, 5.812], [7.702, 7.27, 9.742], [9.308, 1.839, 7.829], [2.369, 4.452, 11.267], [10.121, 0.035, 10.429], [3.589, 3.472, 11.636], [0.666, 5.363, 5.372], [6.073, 1.426, 6.494], [3.725, 6.947, 6.677], [9.153, 5.271, 6.646], [5.13, 4.514, 8.485], [2.222, 4.82, 9.685], [10.024, 3.374, 11.535], [10.303, 4.247, 6.187], [4.221, 5.457, 6.22], [9.861, 3.329, 9.937], [0.977, 0.078, 9.47], [8.91, 9.713, 12.758], [6.313, 4.81, 9.553], [3.804, 10.355, 8.079], [9.614, 1.955, 12.243], [2.442, 7.147, 5.741], [4.506, 8.368, 6.44], [0.769, 9.697, 8.077], [0.193, 8.203, 5.978], [7.743, 8.687, 13.32], [6.398, 8.971, 12.394], [7.91, 7.113, 8.141], [4.909, 0.551, 9.029], [2.317, 8.387, 12.446], [7.689, 4.542, 8.712], [4.42, 1.908, 9.75], [3.37, 6.848, 8.274], [3.462, 0.076, 13.063], [8.943, 6.618, 10.557], [9.912, 0.298, 12.046], [0.939, 6.461, 23.19], [0.931, 2.459, 21.622], [0.939, 4.984, 21.806], [4.437, 1.207, 23.202], [9.698, 9.022, 20.001], [0.993, 8.771, 18.879], [2.689, 5.31, 23.622], [1.131, 5.434, 19.671], [5.724, 6.351, 19.757], [8.148, 1.013, 18.912], [6.187, 3.87, 22.096], [6.189, 0.059, 23.628], [0.936, 1.204, 23.202], [7.935, 10.237, 21.808], [8.196, 9.538, 17.232], [2.651, 3.914, 20.01], [6.07, 9.196, 19.975], [7.846, 7.393, 18.58], [7.198, 7.707, 16.486], [4.419, 4.806, 19.406], [7.938, 6.46, 23.192], [4.434, 7.708, 21.614], [0.937, 10.239, 21.8], [9.374, 0.681, 17.071], [2.686, 2.501, 23.576], [7.932, 2.46, 21.616], [5.284, 8.11, 17.454], [7.758, 5.711, 19.68], [6.19, 7.75, 23.57], [7.937, 1.208, 23.2], [4.438, 10.235, 21.813], [2.687, 3.868, 22.1], [10.091, 0.815, 15.121], [5.375, 1.898, 12.307], [0.916, 4.255, 18.088], [9.664, 4.869, 20.118], [6.187, 9.122, 22.098], [9.686, 9.125, 22.086], [9.87, 5.559, 17.049], [4.325, 5.877, 15.782], [1.538, 2.287, 14.707], [4.438, 6.455, 23.197], [2.681, 7.753, 23.567], [9.68, 2.504, 23.578], [7.933, 7.71, 21.607], [1.781, 3.835, 16.16], [4.518, 5.031, 17.51], [9.688, 5.315, 23.62], [4.437, 4.984, 21.807], [7.259, 1.61, 13.655], [9.688, 7.755, 23.557], [4.535, 7.977, 19.313], [4.434, 2.456, 21.617], [2.686, 9.121, 22.092], [10.34, 4.339, 15.575], [3.433, 4.286, 14.986], [8.195, 2.261, 16.625], [6.146, 6.339, 15.409], [7.206, 2.679, 18.298], [9.689, 0.06, 23.618], [6.188, 5.308, 23.62], [8.15, 4.664, 17.968], [2.765, 9.077, 19.805], [7.924, 9.408, 19.247], [2.683, 0.058, 23.621], [6.379, 3.962, 19.852], [7.937, 4.987, 21.805], [0.94, 7.709, 21.604], [6.184, 2.501, 23.571], [9.686, 3.872, 22.101], [3.271, 7.592, 15.434], [1.718, 6.068, 16.351], [4.372, 1.105, 15.857], [2.157, 7.382, 16.268], [4.296, 1.924, 16.941], [3.118, 2.575, 17.298], [7.145, 8.901, 14.8], [4.561, 9.554, 14.89], [8.934, 6.882, 16.041], [1.713, 8.411, 17.028], [3.667, 2.185, 13.941], [6.692, 1.416, 12.51], [0.598, 2.04, 16.8], [0.387, 0.066, 18.303], [0.646, 1.615, 15.475], [5.412, 2.179, 17.761], [3.054, 6.4, 19.421], [0.233, 6.849, 18.579], [1.569, 2.05, 18.943], [8.811, 2.858, 14.516]]}, "structure_after_r2SCAN": {"cell_angstrom": [10.5, 10.5, 29.0], "elements": "O Si O O O Si Si Si Si O O Si O O Si O O Si O O O Si O O O O O Si Si Si O O O O O Si O Si O Si O O O Si Si O O O Si Si O O Si O Si O O O O O O Si O O Si O O O O O O Si Hf O O Hf O Hf O Hf O O Hf O Hf O O O O O Hf Hf Hf O O Hf O O O Hf O Hf O Hf O O O O Hf Hf Hf Hf O Hf O O O Hf O O O O O Hf O Hf O O O O Hf O O O O Hf O O O O O Hf O O O B B O O Ca O O Ca B O O B O O O Ca Ca", "tags": "000101101000011110101101111000110100010111000001100111101000011001010111222211211122221111112221221122221111221112222112212122111112211121222211111111111111111111", "positions_angstrom": [[9.705, 2.914, 5.454], [5.353, 4.503, 6.864], [2.316, 9.972, 5.978], [6.117, 3.779, 10.748], [0.91, 6.389, 7.794], [9.284, 6.253, 12.075], [6.665, 9.784, 10.99], [0.956, 6.766, 6.195], [1.707, 7.091, 11.795], [6.154, 0.969, 8.06], [7.594, 1.298, 5.892], [10.492, 2.656, 8.604], [0.578, 3.699, 7.508], [7.612, 8.811, 10.112], [4.915, 2.734, 11.005], [1.539, 7.26, 10.184], [2.238, 10.2, 10.458], [9.18, 1.547, 6.23], [5.305, 9.975, 10.159], [6.654, 5.392, 6.485], [1.11, 3.687, 11.816], [2.346, 9.994, 12.113], [1.204, 1.643, 8.982], [0.934, 0.067, 12.662], [8.254, 7.131, 12.952], [7.306, 0.741, 11.323], [9.193, 4.589, 12.235], [7.882, 5.614, 7.49], [3.874, 9.891, 6.515], [2.011, 6.292, 8.98], [0.273, 6.733, 12.44], [6.4, 6.346, 10.106], [5.508, 2.968, 6.347], [2.679, 5.819, 12.058], [10.183, 0.298, 5.881], [0.75, 9.684, 6.444], [4.953, 0.424, 5.812], [7.73, 7.257, 9.746], [9.308, 1.839, 7.829], [2.406, 4.448, 11.258], [10.144, 0.016, 10.42], [3.625, 3.468, 11.622], [0.666, 5.363, 5.372], [6.073, 1.426, 6.494], [3.725, 6.947, 6.677], [9.153, 5.271, 6.646], [5.13, 4.514, 8.485], [2.239, 4.82, 9.673], [10.061, 3.37, 11.521], [10.303, 4.247, 6.187], [4.221, 5.457, 6.22], [9.865, 3.34, 9.925], [0.991, 0.075, 9.463], [8.976, 9.708, 12.764], [6.317, 4.814, 9.552], [3.804, 10.355, 8.079], [9.691, 1.944, 12.22], [2.442, 7.147, 5.741], [4.506, 8.368, 6.44], [0.769, 9.697, 8.077], [0.193, 8.203, 5.978], [7.813, 8.673, 13.304], [6.445, 9.036, 12.424], [7.91, 7.113, 8.141], [4.909, 0.551, 9.029], [2.369, 8.388, 12.412], [7.689, 4.542, 8.712], [4.41, 1.911, 9.73], [3.37, 6.848, 8.274], [3.557, 0.071, 12.955], [8.989, 6.583, 10.512], [9.971, 0.291, 12.04], [1.231, 6.084, 23.108], [1.223, 2.082, 21.54], [1.231, 4.607, 21.724], [4.729, 0.83, 23.12], [9.991, 8.74, 19.915], [1.276, 8.567, 18.754], [2.981, 4.933, 23.54], [1.446, 5.217, 19.643], [6.014, 6.026, 19.711], [8.402, 0.77, 18.814], [6.479, 3.493, 22.014], [6.481, -0.319, 23.546], [1.228, 0.826, 23.12], [8.227, 9.86, 21.726], [8.476, 9.289, 17.155], [2.919, 3.609, 19.93], [6.372, 8.859, 19.876], [8.14, 7.119, 18.501], [7.464, 7.47, 16.417], [4.714, 4.458, 19.339], [8.23, 6.082, 23.111], [4.726, 7.33, 21.532], [1.229, 9.862, 21.718], [9.603, 0.476, 16.974], [2.978, 2.123, 23.494], [8.224, 2.083, 21.534], [5.484, 7.597, 17.365], [8.022, 5.452, 19.649], [6.482, 7.373, 23.488], [8.228, 0.831, 23.118], [4.73, 9.858, 21.731], [2.979, 3.491, 22.018], [10.266, 0.768, 15.014], [5.449, 1.859, 12.232], [1.208, 4.096, 18.025], [9.957, 4.678, 20.032], [6.479, 8.745, 22.016], [9.978, 8.747, 22.004], [10.083, 5.372, 17.089], [4.652, 5.769, 15.839], [1.755, 2.203, 14.656], [4.73, 6.078, 23.115], [2.973, 7.376, 23.485], [9.972, 2.127, 23.496], [8.225, 7.333, 21.525], [2.052, 3.743, 16.115], [4.895, 4.706, 17.462], [9.98, 4.938, 23.538], [4.728, 4.606, 21.725], [7.351, 1.702, 13.58], [9.98, 7.378, 23.475], [4.814, 7.631, 19.266], [4.726, 2.079, 21.535], [2.978, 8.744, 22.01], [10.595, 4.227, 15.574], [3.732, 4.195, 14.98], [8.392, 2.048, 16.549], [6.464, 6.089, 15.306], [7.424, 2.417, 18.226], [9.98, -0.317, 23.536], [6.48, 4.931, 23.539], [8.387, 4.413, 17.916], [3.04, 8.751, 19.716], [8.227, 9.154, 19.179], [2.975, -0.319, 23.539], [6.664, 3.641, 19.804], [8.229, 4.61, 21.723], [1.232, 7.332, 21.522], [6.476, 2.124, 23.489], [9.977, 3.495, 22.019], [3.569, 7.477, 15.307], [2.112, 5.923, 16.315], [4.621, 0.908, 15.759], [2.475, 7.252, 16.154], [4.527, 1.707, 16.858], [3.354, 2.373, 17.19], [7.254, 8.78, 14.801], [4.71, 9.424, 14.663], [9.192, 6.669, 15.982], [1.97, 8.278, 16.889], [3.894, 2.126, 13.962], [6.788, 1.449, 12.447], [0.799, 1.885, 16.747], [0.617, -0.139, 18.216], [0.835, 1.541, 15.405], [5.618, 1.901, 17.724], [3.377, 6.076, 19.355], [0.574, 6.647, 18.517], [1.813, 1.829, 18.83], [8.96, 2.822, 14.54]]}, "run_times": ["melt and quench of 2 cells with the learned potential PET-MAD, 64 runs (162 atoms): 2,116 to 6,489 s each on 4 vCPUs (AMD EPYC, Intel Xeon).", "r²SCAN relaxation, 128 runs (162 atoms): 113 to 1,052 s each on 16 vCPUs (AMD EPYC, Intel Xeon).", "HSE06 single point, 4 runs (162 atoms): 430 to 796 s each on 16 vCPUs (AMD EPYC, Intel Xeon)."]}